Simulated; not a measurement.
{"formula": "Rb3Ga2F9", "space_group": "P6_3/mmc", "property": "Bader charges", "method": {"name": "r²SCAN, with Bader's analysis of the density", "program": "our DFT code", "known_error": "In our tests on over 100 crystals, our DFT code's and VASP's mean charges of an element differed by 0.01 e in the median, and by about 0.3 e at most, in perchlorates, where our DFT code's match a calculation with all the electrons."}, "notes": ["A Bader charge is not an oxidation state: in a salt it's usually smaller, and in an alloy it also counts how the atoms share the space.", "Our own script averages the atoms' charges, and gives any maximum of the density on a bond between two like atoms of a non-metal or metalloid to those atoms.", "The remaining notes are on the crystal's structure and ground state.", "The gap of a halide in r²SCAN is typically 25 to 35% too narrow, by our tests."], "structure": {"cell": {"a": 6.015, "c": 15.183}, "sites": [["Rb", "2b", 0, 0, 0.25], ["Rb", "4f", "1/3", "2/3", 0.0746], ["Ga", "4f", "1/3", "2/3", 0.658], ["F", "6h", 0.529, 0.058, 0.25], ["F", "12k", 0.1817, 0.3634, 0.5986]], "relaxed_in": "r²SCAN", "starting_structure": "a calculated one from the Alexandria database"}, "values": {"mean_charges_e": {"Rb": 0.92, "Ga": 2.15, "F": -0.79}, "mean_basin_volumes_Å3": {"Rb": 25.9, "Ga": 6.6, "F": 16.0}}, "ground_state": {"method": "r²SCAN", "program": "our DFT code", "energy_above_hull_meV_per_atom": 28, "magnetic_order": "none"}, "run_times": {"this_property": ["Our DFT code, r²SCAN single point with Bader charges (28 atoms, 108 k-points): 33 s on 4 vCPUs (Intel Xeon)."]}}